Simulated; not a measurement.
{"step": "W((CH3)3CN)2* → W((CH3)3CN)* + (CH3)3CN*", "face": "tetragonal WSi₂(112)", "about": "Part of a network of reactions for the thermal atomic layer deposition of WSi2 on itself. The slab was cut from the crystal at rev-vdW-DF2's lattice (a = 3.226, c = 7.858 Å), and is 8.4 Å thick, with its lowest 57% of atoms held and Si outermost. In rev-vdW-DF2 it had the lowest surface energy of 19 endings of 9 low-index faces that aren't polar, each in its smallest cell, at chemical potentials midway between those of the film's equilibria with its two neighbouring solids. In rev-vdW-DF2's tests of this slab with Cl, CO and an adatom, a finer k-mesh than the energies' moved an energy of adsorption by up to 0.005 eV (0.3%), a wider cell (where the site was the same) by 0.04 eV (2.4%), and more held layers by 0.09 eV (5.5%), where the percentages are of those energies' mean size. Its outer atoms shift off their symmetric places, in patterns that lie within 0.02 eV a cell of one another. The film is taken to be this form of the crystal, though it may grow in another, or be amorphous.", "method": "Plane-wave PAW DFT in our DFT code. rev-vdW-DF2 made the structures and vibrations, from starts that learned potentials proposed, and r²SCAN+rVV10, optB88-vdW and RPBE are single points on those structures. optB88-vdW is close kin to rev-vdW-DF2, so their agreement shows little, and RPBE has no dispersion, so it binds large fragments too weakly. A star marks what is adsorbed. Each fragment is alone in its cell on a clean face, where a film that grows is crowded and rough. Energies are electronic, with no zero-point energy unless they say so. The slab is W32Si80, with its lowest 64 atoms held, in a cell of 1.66 nm² by 27.5 Å, with a dipole correction. Its k-mesh is 2×2 shifted for structures and 3×3 shifted for energies, which are extrapolated from a Gaussian smearing of 0.2 eV. Each energy had a search for lower electronic states. rev-vdW-DF2's also tested for a magnet, and the other methods have spin only where it found one. Wavenumbers are with the slab held still, so by the reduced mass the stretch of a bond to one of its atoms is too low, by up to about half where that atom is much the lighter. Reactants and products are each at their lowest found, and apart, from runs that aren't among those timed here. Atoms count as bonded within 1.22 times the sum of their covalent radii plus 0.1 Å, and hollows of different stacking aren't told apart.", "search": "The learned potential PET-MAD began 18 scans and 40 guesses with the bonds half made, and refined the lowest, which it also tried at 24 other places. Another learned potential climbed from 32 copies of the lowest tops. DFT tried 3 of the lowest paths, and a lower one may exist. Moves between sites and conformers are taken to be faster than the step. One calculator jumped between all these structures, which is the likely cause of any warning on its trajectory's energy.", "known_errors": ["Against 15 barriers of small molecules on Ru, Rh, Ir and NiAl, derived from measurements (three are those of functionals that match molecular beams, one of them RPBE), the mean absolute error was 0.41 eV (46% of the mean size) in rev-vdW-DF2, 0.50 (55%) in r²SCAN+rVV10, 0.35 (39%) in optB88-vdW and 0.16 (18%) in RPBE. On average rev-vdW-DF2 put the 7 from the gas 0.56 eV (77%) too low, the 5 splittings on the surface 0.29 eV (31%) too low and the 3 recombinations 0.28 eV (22%) too high. In rev-vdW-DF2, 29 differences between them of over 0.2 eV (0.87 on average) were 58% off, and 86% had the right sign. So rev-vdW-DF2 missed our pass mark (0.2 eV and 25%, with differences under 50% off and 85% right in sign). RPBE met it. Trends between faces are barely tested. No measured case had a halogen, a precursor or a large ligand, or was on Mo or a silicide.", "In all 26 whole reactions that were checked against tabulated enthalpies (of metal halides, carbonyls and RuO₄), all four methods put the way from the gaseous precursor to the film too far uphill, by a mean 1.6 to 1.9 eV a molecule (47% to 57% of the mean size). Their spread doesn't show this error, and how it's shared among the steps is unknown.", "A random 162 steps were searched again on PET-MAD alone, about three times as hard and from another seed. In rev-vdW-DF2 its top was over 0.1 eV lower (about 14% of a typical barrier) in 24, and that much higher in 11. Only 10 of the lower ones were converged saddles that lead to the products, and those were at most 0.5 eV lower.", "As a test of the program alone, VASP made r²SCAN+rVV10 single points on the same structures for 1099 steps of smaller fragments without spin. Its barriers differed from our DFT code's by a mean 0.004 eV (0.6% of their mean size), and by at most 0.03."], "outcome": "The top is a saddle that was converged on DFT's forces, with a negative curvature along its mode. DFT relaxations from its two sides gave the structures before and after it. Those could stop at 0.05 eV/Å, so either may be a shelf and no true minimum.", "top_above_the_reactants_eV": {"rev-vdW-DF2": 1.7, "r²SCAN+rVV10": 1.89, "optB88-vdW": 1.78, "RPBE": 1.57, "range": "0.32 eV, 18% of their mean size (0.19 eV without RPBE)"}, "reaction_energy_eV": {"rev-vdW-DF2": -0.05, "r²SCAN+rVV10": 0.03, "optB88-vdW": 0.09, "RPBE": -0.25, "range": "0.34 eV, 324% of their mean size (0.14 eV without RPBE)", "signs": "differ"}, "rates": {"about": "By transition-state theory, at kT/h over the highest in free energy of the top and the two sides, with no tunnelling, diffusion or count of equivalent paths. Where two fragments meet, a constant is per site, and is to be multiplied by both coverages. The adsorbate's atoms vibrate harmonically on a rigid slab, with imaginary modes and those under 50 cm⁻¹ raised to that, which understates the entropy of what is loosely bound.", "°C": [200, 300, 400], "forward": {"rev-vdW-DF2_zero_point_change_to_the_top_eV": -0.05, "rev-vdW-DF2_prefactor_over_the_top_at_300_°C_per_s": "1.4e+13", "log10_rate_constant_per_s": {"rev-vdW-DF2": [-4.5, -1.3, 0.9], "r²SCAN+rVV10": [-6.5, -3.0, -0.6], "optB88-vdW": [-5.3, -2.1, 0.2], "RPBE": [-3.0, -0.1, 1.9], "range": [3.5, 2.9, 2.5], "range_without_RPBE": [2.0, 1.7, 1.5]}}, "backward": {"rev-vdW-DF2_zero_point_change_to_the_top_eV": -0.04, "rev-vdW-DF2_prefactor_over_the_top_at_300_°C_per_s": "1.0e+13", "log10_rate_constant_per_s": {"rev-vdW-DF2": [-5.2, -2.0, 0.3], "r²SCAN+rVV10": [-6.5, -3.0, -0.6], "optB88-vdW": [-4.6, -1.5, 0.7], "RPBE": [-5.9, -2.5, -0.2], "range": [1.9, 1.5, 1.3], "range_without_RPBE": [1.9, 1.5, 1.3]}}}, "in_rev-vdW-DF2": {"apart": {"W((CH3)3CN)2*": "W to 3 Si and 1 W; N to 1 Si (×2)", "W((CH3)3CN)*": "W to 5 Si and 2 W", "(CH3)3CN*": "N to 2 Si and 1 W"}, "along_the_path": {"before": {"eV_against_the_top_on_the_structures_mesh": -0.29, "parting_W1–N15_Å": 2.28, "bonded": "W to 5 Si and 1 W; N to 1 Si and 1 W"}, "top": {"eV_against_the_top_on_the_structures_mesh": 0.0, "parting_W1–N15_Å": 2.97, "bonded": "W to 5 Si and 2 W; N to 1 Si and 1 W"}, "after": {"eV_against_the_top_on_the_structures_mesh": -1.7, "parting_W1–N15_Å": 4.2, "bonded": "W to 5 Si and 2 W; N to 2 Si and 1 W"}}, "at_the_top": {"bonds_to_the_slab_Å": {"W1–Si(s)": [2.53, 2.55, 2.62, 2.64, 2.69], "W1–W(s)": [3.18, 3.42], "N15–Si(s)": [1.75], "N15–W(s)": [2.57]}, "own_bonds_Å": {"C2–C6": 1.53, "C6–C7": 1.54, "C6–C11": 1.54, "C6–N15": 1.49, "C16–C20": 1.54, "C20–C21": 1.54, "C20–C25": 1.54, "W1–N29": 1.78, "C20–N29": 1.44}, "bader_charge_e": -0.75, "bader_charges_e": {"W1": 0.95, "C2": 0.01, "C6": 0.34, "C7": 0.02, "C11": 0.01, "N15": -1.42, "C16": 0.03, "C20": 0.4, "C21": 0.03, "C25": 0.03, "N29": -1.08}, "work_function_eV": {"clean": 4.64, "with_it": 4.17}, "d_band_centre_of_the_bonded_atoms_when_clean_eV": -0.3, "largest_move_of_a_slab_atom_Å": 0.44, "wavenumbers_cm-1": "59i 25 43 52 66 77 94 103 124 141 158 175 184 220 232 251 265 270 282 289 296 344 349 351 371 453 480 483 522 551 560 769 786 881 895 898 899 917 926 931 1004 1005 1008 1010 1120 1146 1174 1184 1188 1196 1218 1332 1333 1335 1339 1362 1369 1412 1416 1418 1424 1426 1431 1436 1438 1441 1443 1456 1462 2918 2923 2930 2933 2942 2946 2985 2988 2991 2999 3001 3004 3008 3014 3017 3023 3026 3034", "structure_Å": "W1 0.00 0.00 0.85; C2 3.11 -1.78 2.68; H3 3.57 -2.39 1.88; H4 3.48 -2.15 3.65; H5 2.02 -1.93 2.64; C6 3.46 -0.30 2.51; C7 2.79 0.52 3.63; H8 3.06 1.58 3.54; H9 3.12 0.16 4.62; H10 1.70 0.43 3.56; C11 4.99 -0.12 2.65; H12 5.27 0.94 2.52; H13 5.53 -0.71 1.89; H14 5.32 -0.45 3.64; N15 2.93 0.24 1.24; C16 -2.69 -0.76 3.45; H17 -3.17 0.10 2.95; H18 -2.75 -1.63 2.78; H19 -3.24 -0.98 4.38; C20 -1.22 -0.43 3.77; C21 -0.55 -1.65 4.44; H22 -1.07 -1.90 5.38; H23 -0.58 -2.52 3.77; H24 0.50 -1.43 4.68; C25 -1.13 0.80 4.68; H26 -0.09 1.04 4.92; H27 -1.67 0.62 5.62; H28 -1.58 1.67 4.18; N29 -0.54 -0.16 2.54; Si(s) -0.02 0.13 -1.85; W(s) -0.84 2.60 -1.21; W(s) 2.41 -0.62 -1.13; Si(s) -1.66 -1.54 -0.47; Si(s) 1.46 1.79 -0.45; Si(s) -2.24 0.89 0.00; Si(s) 0.78 -2.27 0.05; Si(s) 3.72 1.33 0.12"}}, "notes": ["Whatever has over nine atoms other than H is in a wider cell than the rest. Each energy is taken against its own cell's clean slab."], "run_times": ["a search for a fragment's poses with the learned potential PET-MAD (141 atoms): 1,321 s on 16 vCPUs (Intel Xeon).", "a search for a step's saddles with the learned potential PET-MAD (141 atoms): 1,679 s on 16 vCPUs (Intel Xeon).", "rev-vdW-DF2 search for a saddle and its ends in our DFT code, with the learned potential PET-MAD choosing the steps, 2 runs (141 atoms): 830 to 7,960 s each on 16 vCPUs (AMD EPYC, Intel Xeon).", "rev-vdW-DF2 relaxation of a slab in our DFT code (112 atoms): 51 s on 16 vCPUs (AMD EPYC).", "rev-vdW-DF2 single point on a slab in our DFT code, with a search for lower electronic states, 3 runs (112 to 141 atoms): 35 to 368 s each on 16 vCPUs (AMD EPYC).", "r²SCAN+rVV10 single point on a slab in our DFT code, with a search for lower electronic states, 2 runs (112 to 141 atoms): 165 to 176 s each on 16 vCPUs (AMD EPYC).", "optB88-vdW single point on a slab in our DFT code, with a search for lower electronic states, 2 runs (112 to 141 atoms): 109 to 110 s each on 16 vCPUs (AMD EPYC, Intel Xeon).", "RPBE single point on a slab in our DFT code, with a search for lower electronic states, 2 runs (112 to 141 atoms): 58 to 62 s each on 16 vCPUs (AMD EPYC).", "searches for saddles and their ends with a learned potential, and not DFT (141 atoms): 30 s on one shared H100.", "rev-vdW-DF2 force constants of an adsorbate by finite differences in our DFT code, 5 runs (141 atoms): 608 to 3,414 s each on 16 vCPUs (AMD EPYC, Intel Xeon)."]}